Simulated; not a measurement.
{"formula": "NaTa3O8", "space_group": "Ibam", "property": "point defect", "of": {"defect": "interstitial Na"}, "method": {"name": "DD-RSH-CAM supercell at one k-point, with the atoms held where r²SCAN left them after a search in PBEsol, and corrected for its size", "program": "VASP 6.6.1, with our DFT code for the band gap and the permittivities, and pydefect 0.10.1 for the correction"}, "notes": ["Charges from +1 to −1 were calculated, in a supercell of 96 atoms whose images lie 10.1 Å apart. There, at one mean-value k-point, away from Γ, VASP relaxed six defect structures with PBEsol, and then, with r²SCAN, the best at each charge that the defect held. A relaxation stops, often at its first step in the second functional, once it is predicted to gain under 4 meV more in the first or 8 meV in the second, and that gain is counted. One that runs out of steps may have up to 50 meV left. The size correction (after Kumagai and Oba) uses a static permittivity of 22 to 74 by axis.", "Only its likeliest places were calculated, so a lower one may have been missed. Only the nearest neighbours are listed, so longer bonds may be left out.", "A shallow level's depth isn't the hybrid's own, since the model takes its mass and permittivity from the study in r²SCAN.", "The remaining notes are on the crystal's structure and ground state.", "A real form can lie above another if it is made at high pressure or temperature. DFT can also misrank two forms, as r²SCAN puts rutile above anatase, and hcp Co above bcc.", "In a wide-gap oxide of Ti, V, Nb, Ta, Mo or W, the gap in r²SCAN is typically 0 to 15% below the measured edge of absorption, by our tests."], "caution": "Some of these results are doubtful; see the notes after them.", "structure": {"cell": {"a": 7.244, "b": 10.411, "c": 7.024}, "sites": [["Na", "4a", 0, 0, 0.25], ["Ta", "4b", 0.5, 0, 0.25], ["Ta", "8j", 0.2395, 0.2628, 0], ["O", "8j", 0.0112, 0.8272, 0], ["O", "8j", 0.115, 0.4298, 0], ["O", "16k", 0.1947, 0.358, 0.2968]], "relaxed_in": "r²SCAN", "starting_structure": "a measured one from the Crystallography Open Database"}, "values": {"host_band_gap_eV": 5.22, "stable_charges": [1, 0], "transition_levels": [{"charges": "+1/0", "above_valence_band_eV": 5.21, "below_conduction_band_eV": 0.01, "kind": "shallow donor"}]}, "ground_state": {"method": "r²SCAN", "program": "our DFT code", "energy_above_hull_meV_per_atom": 8, "magnetic_order": "none"}, "notes_on_the_results": {"notes": ["VASP then ran DD-RSH-CAM on two of the defect's structures and on the perfect cell, with the atoms held. Those are the states that were stable in r²SCAN or might become so, and the hybrid hasn't tested any other charge. The valence-band top is the perfect cell's highest level, moved by r²SCAN's step from its k-point to the true top, and the gap of 5.2 eV is DD-RSH-CAM's by our DFT code. These values leave out spin–orbit coupling, which hardly changes the ground state's gap. DD-RSH-CAM's share of exact exchange falls from 100% at short range to 19% at long range, which is the inverse of the crystal's electronic permittivity, and is half way between at 0.3 Å. Where a band edge is made of d levels whose shell isn't full, DD-RSH-CAM's gap can be far too wide: by 1 to 3 eV in the monoxides from MnO to NiO (Liu et al., 2020, J. Phys.: Condens. Matter 32, 015502). In our tests it is 0.7 eV too wide in TiO₂, whose shell is empty, and in LiCoO₂, whose cobalt has no moment, it is 6.5 eV where HSE06 gives 4.2.", "As the Fermi level rises through the gap, the defect's charge goes from +1 to 0. (+1/0) is shallow: no deeper state of its electron was found, and a hydrogen-like model with a calculated band mass of 1.1 free-electron masses binds it by roughly 0.011 eV. No negative state was found to be stable in the gap.", "Counting from the valence-band top, the study from r²SCAN's energies, in HSE06's gap of 4.2 eV, has (+1/0) shallow, about 0.011 eV from the conduction-band bottom by a hydrogen-like model.", "At a charge of +1, it has 5 O at 2.09 to 2.30 Å.", "In DD-RSH-CAM some of the charge is in a band at a charge of 0, so that state is left out.", "These further numbers aren't settled. A state at a charge of 0 isn't counted, since some of the charge is in a band. If it is counted, then by DD-RSH-CAM's own states, at +1 and 0, (+1/0) lies 0.37 eV below the conduction-band bottom. The energy of so spread an electron depends on the cell. At its one k-point, the perfect crystal's lowest empty level lies 0.00 eV above the conduction-band bottom, and the electron gains up to 0.34 eV by exchange with itself.", "The remaining notes are on the crystal's structure and ground state.", "The crystal lies 8 meV per atom above another structure of this formula, one built by analogy with a form of LiTa₃O₈, in space group C2/c."], "on_the_method": {"known_error": "This sort of defect wasn't checked systematically, but donors' levels deeper than 0.1 eV were 0.4 eV from measured ones on average, and anion vacancies' 0.2 eV."}}, "run_times": {"this_property": ["Our DFT code, r²SCAN DFPT permittivity and Born charges with their ground state (24 atoms, 48 k-points, further k-points of its own for the field's response): 20 s on 4 vCPUs (AMD EPYC 9R45).", "Our DFT code, RPA@r²SCAN dielectric matrix at one q-point with its ground state (24 atoms, 4 k-points, 1,105 empty bands, 150 eV screening cutoff): 33 s on 16 vCPUs (Intel Xeon).", "Our DFT code, DD-RSH-CAM single point (24 atoms, 3×3×3 k-mesh): 33 s on 16 vCPUs (Intel Xeon).", "Our DFT code, DD-RSH-CAM's screened stand-in single point with band energies (24 atoms, 3×3×3 k-mesh, bands at 3 k-points): 65 s on 16 vCPUs (Intel Xeon).", "Our DFT code, r²SCAN single point (24 atoms, 48 k-points): 17 s on 4 vCPUs (Intel Xeon Platinum 8488C).", "Our DFT code, HSE06 single point with band energies (24 atoms, 3×3×3 k-mesh, bands at 3 k-points): 69 s on 16 vCPUs (Intel Xeon).", "Our DFT code, r²SCAN single point with band energies (24 atoms, 4×4×4 k-mesh, bands at 4 k-points): 18 s on 4 vCPUs (Intel Xeon).", "Our DFT code, r²SCAN DFPT Γ-point phonons, permittivity and Born charges with their ground state (24 atoms, 48 k-points, further k-points of its own for the field's response): 2.7 min on 4 vCPUs (Intel Xeon 6975P-C).", "pydefect, finite-size charge corrections, 10 runs: 2 to 3 s each on 4 vCPUs (AMD EPYC), summing to 27 s.", "Its runs, timed or not, include those on the perfect crystal, and the semilocal search for the defect's structures."]}}